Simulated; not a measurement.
{"formula": "Mn2FeSbO6", "space_group": "P2_1/c", "property": "orbital make-up of the electronic states", "method": {"name": "r²SCAN+U (U = 1.7 eV on Mn and 2.5 eV on Fe), with Löwdin's projections of the states", "program": "our DFT code", "known_error": "In our tests on eleven compounds of Cr to Ni, VASP's U, which acts on other orbitals than our DFT code's, gave the d states 1 to 9 points more of the valence edge, in one made the lowest empty state another band's, and moved the d states' centre up by up to 0.4 eV and the anion's p down by up to 0.6 in the five where those were compared, while another choice of orbitals often changes a share by 10 to 60% of itself."}, "notes": ["Our DFT code projects the states on free atoms' orbitals, made orthogonal by Löwdin's method, and our own script averages over energy, so counts and shares are approximate.", "A shell's centre is the mean energy of the middle 80% of its filled states, over all its element's atoms, and its marks are the means around their 10% and 90% points. Its count includes its share of the bonds, so a formally empty shell has one too.", "What a shell has below the lowest energy that is counted, as in the 2s bands of N, O and F, is left out, so its count can be short.", "Energies are from the valence-band top, and states are counted down to −12 eV, or −17 for Sb 5s. A shell may have gaps between its marks, so its centre is a mean and needn't be a level. Weight in a distant band can pull a mark far out, and the centre too.", "The U lowers the filled states of the shell that it acts on and raises the empty ones, so these figures depend on its size.", "The shares of the highest filled and the lowest empty state are means over any states that are degenerate with them. Those within 0.3 eV can differ, since a flatter band nearby can outweigh that state.", "The rest of the states lies in shells that aren't named, such as most elements' outer s, or in no orbital, as between the atoms. Most metals' empty p shells aren't projected on, so their neighbours' counts and shares take in part of that weight.", "These states are calculated without spin–orbit coupling, which would split Sb 5p.", "The remaining notes are on the crystal's structure and ground state.", "A real form can lie above another if it is made at high pressure or temperature. DFT can also misrank two forms, as r²SCAN puts rutile above anatase, and hcp Co above bcc.", "In our tests on oxides, the gap in r²SCAN with a U missed measured ones by 0.5 eV on average, and was about as often too wide as too narrow.", "r²SCAN+U can choose the wrong magnetic order, or give one to a crystal that really has none."], "caution": "The crystal's structure or ground state is in some doubt; see the notes after the results.", "structure": {"cell": {"a": 5.24, "b": 5.396, "c": 9.255, "beta": 124.11}, "sites": [["Mn", "4e", 0.2337, 0.0491, 0.7464], ["Fe", "2a", 0, 0, 0], ["Sb", "2d", 0.5, 0, 0.5], ["O", "4e", 0.128, 0.19, 0.4398], ["O", "4e", 0.2478, 0.6946, 0.4322], ["O", "4e", 0.3766, 0.0581, 0.2552]], "relaxed_in": "r²SCAN+U (U = 1.7 eV on Mn and 2.5 eV on Fe)", "starting_structure": "a calculated one from the Materials Project"}, "values": {"filled_shells": {"Mn 3d": {"electrons_per_atom": 5.2, "centre_eV": -2.22, "lower_mark_eV": -4.5, "upper_mark_eV": -0.4}, "Fe 3d": {"electrons_per_atom": 5.6, "centre_eV": -6.39, "lower_mark_eV": -7.6, "upper_mark_eV": -2.5}, "Sb 5s": {"electrons_per_atom": 0.7, "centre_eV": -8.98, "lower_mark_eV": -9.3, "upper_mark_eV": -5.8}, "Sb 5p": {"electrons_per_atom": 1.1, "centre_eV": -5.66, "lower_mark_eV": -7.1, "upper_mark_eV": -3.1}, "O 2p": {"electrons_per_atom": 5.2, "centre_eV": -3.43, "lower_mark_eV": -6.5, "upper_mark_eV": -1.1}}, "shares_within_0.3_eV_of_the_valence_band_top_percent": {"O 2p": 50, "Mn 3d": 45, "Fe 3d": 2, "the rest": 2}, "shares_within_0.3_eV_of_the_conduction_band_bottom_percent": {"Fe 3d": 88, "O 2p": 8, "Sb 5s": 1, "Mn 3d": 1, "the rest": 2}, "shares_of_the_highest_filled_state_percent": {"O 2p": 54, "Mn 3d": 41, "Fe 3d": 2, "the rest": 2}, "shares_of_the_lowest_empty_state_percent": {"Fe 3d": 80, "O 2p": 8, "Sb 5s": 7, "Mn 3d": 1, "the rest": 3}}, "ground_state": {"method": "r²SCAN+U", "program": "our DFT code", "energy_above_hull_meV_per_atom": 40, "magnetic_order": "antiferromagnetic"}, "notes_on_the_results": {"notes": ["The remaining notes are on the crystal's structure and ground state.", "The crystal lies 40 meV per atom above another structure of this formula, one from the Materials Project in space group R3.", "In rougher runs, whose k-points may differ, another magnetic order has nearly the lowest one's energy, and a gap in r²SCAN+U that is about 0.3 eV narrower."]}, "run_times": {"this_property": ["Our DFT code, r²SCAN+U single point with density of states (40 atoms, 4×4×4 k-mesh, 8×8×8 k-mesh for the density of states, spin-polarised): 4.1 min on 16 vCPUs (AMD EPYC)."]}}